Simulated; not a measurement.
{"formula": "Na2PtTe2", "space_group": "Cmc2_1", "property": "effective masses", "method": {"name": "r²SCAN+rVV10 without spin–orbit coupling or phonons, as the bare bands' conductivity masses, averaged over each edge's carriers at 300 K", "program": "The DFT code and BoltzTraP2 26.3.1", "known_error": "In our tests against HSE06 with spin–orbit coupling, r²SCAN's mean masses were 8% off for the electrons of 12 semiconductors and 13% off for the holes of nine, which were mostly too light."}, "notes": ["A carrier's mass is the harmonic mean over directions.", "The distance to the next band is the least at one k-point, among the states within 0.1 eV of the edge.", "Spin–orbit coupling on its heavy atoms can change the masses markedly.", "Coordinates of k are in the reciprocal axes of the conventional cell.", "The remaining notes are on the crystal's structure and ground state.", "Without spin–orbit coupling, a narrow gap in r²SCAN+rVV10 of a compound of Sb, Te, Hg or Tl can be too wide as well as too narrow."], "caution": "The crystal's structure or ground state is in some doubt; see the notes after the results.", "values": {"electron_mass_mₑ": 0.51, "electron_masses_by_direction_mₑ": {"along a": 0.21, "along c": 1.2, "along b": 4.0}, "electron_density_of_states_mass_mₑ": 2.0, "effective_density_of_conduction_states_at_300_K_per_cm3": 7.3e+19, "conduction_bottom_at": "near k = (0.24, 0.27, 0)", "distance_to_the_next_conduction_band_eV": 0.23, "hole_mass_mₑ": 0.93, "hole_masses_by_direction_mₑ": {"along c": 0.56, "along b": 1.3, "along a": 1.5}, "hole_density_of_states_mass_mₑ": 1.1, "effective_density_of_valence_states_at_300_K_per_cm3": 2.9e+19, "valence_top_at": "zone-boundary point k = (0, 1, 0)", "distance_to_the_next_valence_band_eV": 0.04}, "structure": {"cell": {"a": 3.925, "b": 11.374, "c": 11.986}, "sites": [["Na", "4a", 0, 0.0542, 0], ["Na", "4a", 0, 0.3266, 0.2437], ["Pt", "4a", 0, 0.3596, 0.8869], ["Te", "4a", 0, 0.055, 0.2631], ["Te", "4a", 0, 0.226, 0.5104]], "relaxed_in": "r²SCAN+rVV10", "starting_structure": "a calculated one, made by putting other elements into a structure from the Materials Project or the Crystallography Open Database and relaxing it with the learned potential PET-OMat"}, "ground_state": {"method": "r²SCAN+rVV10", "program": "dft", "energy_above_hull_meV_per_atom": 24, "magnetic_order": "none"}, "notes_on_the_results": {"notes": ["The remaining notes are on the crystal's structure and ground state.", "Learned potentials relaxed some other structures of this formula and put them higher, and DFT didn't calculate them, so one may still be lower."]}, "run_times": {"this_property": ["r²SCAN+rVV10 single point with band energies, 2 runs (10 atoms, 40 k-points): 16 s (bands at 1 k-point) and 38 s (bands at 50 k-points) on 4 vCPUs (Intel Xeon).", "r²SCAN+rVV10 single point with band energies, 5 runs (10 atoms, 40 k-points): from 11 s (bands at 320 k-points) to 33 s (bands at 251 k-points) on 16 vCPUs, summing to 1.7 min.", "BoltzTraP2, band interpolation and Boltzmann transport (10 atoms, 4 bands, 775 irreducible k-points): 15 s on 4 vCPUs (AMD EPYC).", "Together these used 32 vCPU-minutes."]}}